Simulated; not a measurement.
{"formula": "ZnGeF6", "space_group": "R-3", "property": "infrared spectrum", "method": {"name": "r²SCAN, from the harmonic vibrations at Γ and the Born charges", "program": "dft", "known_error": "In our tests of r²SCAN on 200 measured infrared and Raman lines of 41 crystals, half of the frequencies were within 1.6% and nine in ten within 7%, soft ones worst, but no intensity was compared with a measurement."}, "notes": ["By symmetry, the optical modes are 3Ag + 3Eg, seen in Raman spectra alone; and 4Au + 4Eu, seen in infrared spectra alone.", "Only a few kinds of bond are examined in naming a mode's motion, so it may also stretch others.", "The lines are at their harmonic, transverse frequencies. Stability away from Γ wasn't calculated. Intensities are areas, averaged over directions and for a mole of the formula as it's written. A relative one has the largest as 100, and is null where symmetry forbids the line. Brackets give the direction of the field that is absorbed. Only the main shares of the kinetic energy are given.", "The remaining notes are on the crystal's structure and ground state.", "The gap of a halide in r²SCAN is typically 25 to 35% too narrow, by our tests."], "values": {"infrared_active_lines": 8, "strongest_line_cm-1": 598, "its_intensity_km_per_mol": 717, "total_intensity_km_per_mol": 2028, "highest_polar_longitudinal_frequency_cm-1": 690, "lines": [{"frequency_cm-1": 132, "symmetry": "Eg", "relative_intensity": null, "raman_active": true, "kinetic_energy": "F 100%", "motion": "turns GeF₆ groups"}, {"frequency_cm-1": 171, "symmetry": "Au (∥ c)", "relative_intensity": 20, "raman_active": false, "kinetic_energy": "Zn 52%, F 47%"}, {"frequency_cm-1": 173, "symmetry": "Eu (⊥ c)", "relative_intensity": 28, "raman_active": false, "kinetic_energy": "F 49%, Zn 46%"}, {"frequency_cm-1": 210, "symmetry": "Ag", "relative_intensity": null, "raman_active": true, "kinetic_energy": "F 100%", "motion": "turns GeF₆ groups"}, {"frequency_cm-1": 219, "symmetry": "Eu (⊥ c)", "relative_intensity": 13, "raman_active": false, "kinetic_energy": "F 75%, Zn 16%", "motion": "bends GeF₆ groups"}, {"frequency_cm-1": 269, "symmetry": "Au (∥ c)", "relative_intensity": 18, "raman_active": false, "kinetic_energy": "F 87%", "motion": "bends GeF₆ groups"}, {"frequency_cm-1": 325, "symmetry": "Ag", "relative_intensity": null, "raman_active": true, "kinetic_energy": "F 100%", "motion": "bends GeF₆ groups"}, {"frequency_cm-1": 339, "symmetry": "Eg", "relative_intensity": null, "raman_active": true, "kinetic_energy": "F 100%", "motion": "bends GeF₆ groups"}, {"frequency_cm-1": 345, "symmetry": "Au (∥ c)", "relative_intensity": 1, "raman_active": false, "kinetic_energy": "F 43%, Ge 38%, Zn 19%", "motion": "bends GeF₆ groups"}, {"frequency_cm-1": 358, "symmetry": "Eu (⊥ c)", "relative_intensity": 43, "raman_active": false, "kinetic_energy": "F 49%, Ge 39%", "motion": "bends GeF₆ groups"}, {"frequency_cm-1": 458, "symmetry": "Eg", "relative_intensity": null, "raman_active": true, "kinetic_energy": "F 100%", "motion": "stretches Ge–F antisymmetrically"}, {"frequency_cm-1": 595, "symmetry": "Au (∥ c)", "relative_intensity": 60, "raman_active": false, "kinetic_energy": "F 78%, Ge 21%", "motion": "stretches Ge–F antisymmetrically"}, {"frequency_cm-1": 598, "symmetry": "Eu (⊥ c)", "relative_intensity": 100, "raman_active": false, "kinetic_energy": "F 81%, Ge 18%", "motion": "stretches Ge–F antisymmetrically"}, {"frequency_cm-1": 661, "symmetry": "Ag", "relative_intensity": null, "raman_active": true, "kinetic_energy": "F 100%", "motion": "stretches Ge–F symmetrically"}]}, "structure": {"cell": {"a": 4.96, "c": 13.279}, "sites": [["Zn", "3a", 0, 0, 0], ["Ge", "3b", 0, 0, 0.5], ["F", "18f", 0.0226, 0.3869, 0.2451]], "relaxed_in": "r²SCAN", "starting_structure": "a calculated one, made by putting other elements into a structure from the Materials Project or the Crystallography Open Database and relaxing it with the learned potential PET-OMat"}, "ground_state": {"method": "r²SCAN", "program": "dft", "energy_above_hull_meV_per_atom": 0, "magnetic_order": "none"}, "notes_on_the_results": {"notes": ["The Born charges, as means over directions and each element's atoms, are 2.41 for Zn, 3.78 for Ge and −1.03 for F. A line's dipole needn't follow from the mean Born charges, since their principal values run from −1.70 to −0.67 for F."]}, "run_times": {"this_property": ["r²SCAN DFPT Γ-point phonons, permittivity and Born charges with their ground state (8 atoms, 100 k-points, further k-points of its own for the field's response): 7 s on 16 vCPUs (AMD EPYC)."]}}